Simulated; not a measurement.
{"formula": "Ba8Sr2Ag", "space_group": "C2/m", "property": "electric field gradients and quadrupole couplings", "method": {"name": "r²SCAN", "program": "dft", "known_error": "In our tests on 74 crystals, none a known magnet or with a U, 83 quadrupole couplings lay typically 10% from the measured ones, but small ones can be far off, and in four salts with nearly degenerate d orbitals Fe's Mössbauer splittings were mostly 1.6 to 3 times too large."}, "notes": ["The gradients are for atoms at rest. Vzz is the tensor's principal value of largest size. A coupling is the size of eQVzz/h, for the isotope's tabulated quadrupole moment Q (Stone, IAEA, INDC(NDS)-0833, 2021). A site's number counts its element's sites in the structure's order.", "The remaining notes are on the crystal's structure and ground state.", "r²SCAN can give a metal moments that are too large, or that the real one lacks, and can choose the wrong order."], "caution": "Some of these results are doubtful; see the notes after them.", "structure": {"cell": {"a": 28.067, "b": 4.637, "c": 10.641, "beta": 104.33}, "sites": [["Ba", "4i", 0.0906, 0, 0.5921], ["Ba", "4i", 0.1204, 0, 0.024], ["Ba", "4i", 0.3119, 0, 0.6142], ["Ba", "4i", 0.4812, 0, 0.7694], ["Sr", "4i", 0.2818, 0, 0.1764], ["Ag", "2a", 0, 0, 0]], "relaxed_in": "r²SCAN", "starting_structure": "a calculated one from the Alexandria database"}, "values": {"sites": {"Ba1": {"Vzz_1e21_V_per_m2": -2.91, "asymmetry": 0.95, "isotope": "137Ba", "quadrupole_coupling_size_MHz": 16.6, "highest_NQR_line_MHz": 9.46}, "Ba2": {"Vzz_1e21_V_per_m2": -4.94, "asymmetry": 0.32, "Vzz_axis": "towards a neighbouring Ag", "isotope": "137Ba", "quadrupole_coupling_size_MHz": 28.2, "highest_NQR_line_MHz": 14.3}, "Ba3": {"Vzz_1e21_V_per_m2": 2.98, "asymmetry": 0.54, "isotope": "137Ba", "quadrupole_coupling_size_MHz": 17.0, "highest_NQR_line_MHz": 8.9}, "Ba4": {"Vzz_1e21_V_per_m2": 2.62, "asymmetry": 0.49, "isotope": "137Ba", "quadrupole_coupling_size_MHz": 15.0, "highest_NQR_line_MHz": 7.77}, "Sr": {"Vzz_1e21_V_per_m2": 1.98, "asymmetry": 0.43, "isotope": "87Sr", "quadrupole_coupling_size_MHz": 14.6, "highest_NQR_line_MHz": 2.39}, "Ag": {"Vzz_1e21_V_per_m2": -3.06, "asymmetry": 0.53}}}, "ground_state": {"method": "r²SCAN", "program": "dft", "energy_above_hull_meV_per_atom": 7, "magnetic_order": "ferromagnetic", "kind_of_order_is_decided_in_this_method": false}, "notes_on_the_results": {"notes": ["At Sr and Ag, a coarser mesh of k-points may change the gradient by up to a quarter, or by 0.04 × 10²¹ V/m² where it is small.", "The gradients are those of the magnetic state, whose order, uneven filling of the orbitals or slight distortion can give a site a gradient or an asymmetry that the structure's symmetry forbids. Where it makes a site's atoms differ, the largest is given. Vzz runs from −1.16 to +2.98 at Ba3, from +1.74 to +2.62 at Ba4 and from +1.88 to +1.98 at Sr. An NQR line leaves out the hyperfine field of that order, which would split it.", "Where the asymmetry is near 1, Vzz's sign and axis say little.", "The remaining notes are on the crystal's structure and ground state.", "The crystal's relaxation moved far from the starting structure.", "The magnetic order is undecided, since a rougher run with opposed spins, which are slight within the atomic spheres, ended near or below parallel spins and wasn't followed up.", "In its magnetic order, a distortion shifts atoms by up to 0.04 Å, which is averaged out in the structure that is given."]}, "run_times": {"this_property": ["r²SCAN single point with electric field gradients, with its SCF unconverged, 4 runs (22 atoms, spin-polarised): from 12 min (84 k-points) to 97 min (144 k-points) on 16 vCPUs (AMD EPYC), summing to 3.1 h.", "r²SCAN single point with electric field gradients, 2 runs (22 atoms, spin-polarised): 26 min (144 k-points) and 31 min (84 k-points) on 32 vCPUs (AMD EPYC).", "Together these used 79 vCPU-hours."]}}